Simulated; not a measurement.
{"formula": "Cu10Fe2Sb4S13", "space_group": "I-42m", "property": "effective masses", "method": {"name": "r²SCAN without spin–orbit coupling or phonons, as the bare bands' conductivity masses, averaged over each edge's carriers at 300 K", "program": "The DFT code and BoltzTraP2 26.3.1", "known_error": "We have no test on magnets, whose masses depend strongly on the functional."}, "notes": ["A carrier's mass is the harmonic mean over directions.", "The distance to the next band is the least at one k-point, among the states within 0.1 eV of the edge.", "Spin–orbit coupling on its heavy atoms can change the masses markedly.", "Spin–orbit coupling splits a degenerate valence top, and can make the holes' density-of-states mass lighter.", "The moments are held in their order, which a real crystal may have lost at 300 K. Another order, even of nearly the same energy, can halve or double a heavy mass.", "The remaining notes are on the crystal's structure and ground state.", "r²SCAN can choose the wrong magnetic order, or give one to a crystal that really has none."], "caution": "Some of these results are doubtful; see the notes after them.", "values": {"electron_mass_mₑ": 1.9, "electron_masses_by_direction_mₑ": {"in the ab plane": 2.0, "along c": 1.9}, "electron_density_of_states_mass_mₑ": 5.2, "effective_density_of_conduction_states_at_300_K_per_cm3": 3e+20, "distance_to_the_next_conduction_band_of_its_spin_eV": 0.0, "hole_mass_mₑ": 2.2, "hole_masses_by_direction_mₑ": {"in the ab plane": 1.8, "along c": 4.4}, "hole_density_of_states_mass_mₑ": 3.0, "effective_density_of_valence_states_at_300_K_per_cm3": 1.3e+20, "distance_to_the_next_valence_band_of_its_spin_eV": 0.0}, "structure": {"cell": {"a": 10.362, "c": 10.294}, "sites": [["Cu", "4d", 0, 0.5, 0.25], ["Cu", "8f", 0.2225, 0, 0], ["Cu", "8g", 0.252, 0, 0.5], ["Fe", "4e", 0, 0, 0.2263], ["Sb", "8i", 0.2277, 0.2277, 0.2326], ["S", "2a", 0, 0, 0], ["S", "8i", 0.1164, 0.1164, 0.6323], ["S", "16j", 0.1156, 0.3644, 0.8839]], "relaxed_in": "r²SCAN", "starting_structure": "a calculated one from the Materials Project"}, "ground_state": {"method": "r²SCAN", "program": "dft", "energy_above_hull_meV_per_atom": 71, "magnetic_order": "antiferromagnetic"}, "notes_on_the_results": {"notes": ["Two bands of one spin meet at the valence top, to within 5 meV.", "The gap of these bands, 0.34 eV, is well under HSE06's, 1.41, but HSE06 can overstate the gaps of such compounds, so either may be the nearer.", "The real crystal may be a metal, without these band edges.", "The magnetic cell is twice as large as the crystal's primitive cell. That folds the bands, so the next band can be the same one, brought from another wavevector.", "The remaining notes are on the crystal's structure and ground state.", "Without a U, the gap in r²SCAN of a compound with moments on an open d shell can be several times too narrow."]}, "run_times": {"this_property": ["r²SCAN single point with band energies, 12 runs (58 atoms, 36 k-points, spin-polarised): from 72 s (bands at 1 k-point) to 9.0 min (bands at 108 k-points) on 16 vCPUs, summing to 79 min.", "BoltzTraP2, band interpolation and Boltzmann transport (58 atoms, 34 bands, 289 irreducible k-points): 8 s on 4 vCPUs (AMD EPYC).", "Together these used 21 vCPU-hours."]}}